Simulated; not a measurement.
{"formula": "MnCoIr6", "space_group": "P4/mmm", "property": "band gap", "method": {"name": "HSE06, without phonons or spin–orbit coupling", "program": "dft", "known_error": "In our tests HSE06 closed several narrow gaps, of up to 0.3 eV, and an optical one of 0.75 eV. A zero can also be false where the real crystal has a lower symmetry."}, "notes": ["The remaining notes are on the crystal's structure and ground state.", "r²SCAN puts the magnetic metals Cr, Fe and Co too low in energy beside many of their compounds, so one that has been made can seem unstable, most of all where that element is among its competing phases.", "r²SCAN can give a metal moments that are too large, or that the real one lacks, and can choose the wrong order."], "values": {"band_gap_eV": 0.0}, "structure": {"cell": {"a": 5.383, "c": 3.793}, "sites": [["Mn", "1a", 0, 0, 0], ["Co", "1c", 0.5, 0.5, 0], ["Ir", "2f", 0, 0.5, 0], ["Ir", "4k", 0.2529, 0.2529, 0.5]], "relaxed_in": "r²SCAN", "starting_structure": "a calculated one from the Alexandria database"}, "ground_state": {"method": "r²SCAN", "program": "dft", "energy_above_hull_meV_per_atom": 35, "band_gap_eV": 0.0, "band_gap_with_spin_orbit_eV": 0.0, "magnetic_order": "ferrimagnetic"}, "notes_on_the_results": {"notes": ["Neither spin has a gap at the Fermi level in HSE06."]}, "run_times": {"this_property": ["HSE06 single point with band energies (8 atoms, 175 k-points, bands at 7 k-points, spin-polarised): 47 s on 16 vCPUs (AMD EPYC).", "HSE06 single point (8 atoms, 175 k-points, spin-polarised): 44 s on 16 vCPUs (AMD EPYC).", "Together these used 24 vCPU-minutes."]}}